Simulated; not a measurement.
{"formula": "Cr4WF12", "space_group": "I4/mmm", "property": "effective masses", "method": {"name": "r²SCAN+U without spin–orbit coupling or phonons, as the bare bands' conductivity masses, averaged over each edge's carriers at 300 K", "program": "The DFT code and BoltzTraP2 26.3.1", "known_error": "We have no test on magnets, whose masses depend strongly on the functional and the U."}, "notes": ["A carrier's mass is the harmonic mean over directions.", "The distance to the next band is the least at one k-point, among the states within 0.1 eV of the edge.", "A density-of-states mass is that of one band with both spins which would hold as many carriers.", "Spin–orbit coupling on its heavy atoms can change the masses markedly.", "The moments are held in their order, which a real crystal may have lost at 300 K. Another order, even of nearly the same energy, can halve or double a heavy mass.", "Values are capped at 50 mₑ. A heavier mass is only rough, and the interpolation's noise can make it far too light.", "These masses can depend strongly on the U, and with the same U two codes differed by a quarter in one of our tests. Real carriers in such a crystal may hop as small polarons, which are left out.", "Coordinates of k are in the reciprocal axes of the conventional cell.", "The remaining notes are on the crystal's structure and ground state.", "The gap in r²SCAN+U may be too narrow, but a U on Mo or W can also open a gap in a crystal that is really a metal.", "The magnetic orders were compared without spin–orbit coupling, which is strong on W, and can change which is lowest.", "r²SCAN+U can choose the wrong magnetic order, or give one to a crystal that really has none."], "caution": "Some of these results are doubtful; see the notes after them.", "values": {"electron_mass_mₑ": 1.4, "electron_masses_by_direction_mₑ": {"in the ab plane": 1.2, "along c": 2.3}, "electron_density_of_states_mass_mₑ": 0.93, "effective_density_of_conduction_states_at_300_K_per_cm3": 2.2e+19, "conduction_bottom_at": "Γ", "distance_to_the_next_conduction_band_of_its_spin_eV": 0.66, "distance_to_the_conduction_bottom_of_the_other_spin_eV": 0.78, "hole_mass_mₑ": 2.1, "hole_masses_by_direction_mₑ": {"in the ab plane": 1.4, "along c": "over 50"}, "hole_density_of_states_mass_mₑ": 2.8, "effective_density_of_valence_states_at_300_K_per_cm3": 1.2e+20, "valence_top_at": "zone-boundary point k = (1, 0, 0)", "distance_to_the_next_valence_band_of_its_spin_eV": 0.46, "distance_to_the_valence_top_of_the_other_spin_eV": "over 3"}, "structure": {"cell": {"a": 8.301, "c": 7.392}, "sites": [["Cr", "8f", 0.25, 0.25, 0.25], ["W", "2a", 0, 0, 0], ["F", "8h", 0.3009, 0.3009, 0], ["F", "16n", 0, 0.2048, 0.165]], "relaxed_in": "r²SCAN+U (U = 1 eV on Cr and 3 eV on W)", "starting_structure": "a calculated one from the Alexandria database"}, "ground_state": {"method": "r²SCAN+U", "program": "dft", "energy_above_hull_meV_per_atom": 239, "magnetic_order": "ferromagnetic"}, "notes_on_the_results": {"notes": ["Holes, whose edge lies at the zone-boundary point k = (1, 0, 0): 1.41 mₑ in the ab plane and 150 along c, with a harmonic mean of 2.10. Their density-of-states mass, that of one band with both spins which would hold as many carriers as all their valleys do, is 2.80 mₑ. At the edge's own wavevector, the next band of its spin lies 0.63 eV lower. Among the states within 0.1 eV of the edge, that vertical distance falls to about 0.46 eV. The other spin's edge lies about 5.01 eV lower.", "HSE06 puts the conduction bottom in the other spin, so the electrons' masses may differ from these.", "The gap of these bands, 1.01 eV, is well under HSE06's, 2.41, but HSE06 can overstate the gaps of such compounds, so either may be the nearer.", "The remaining notes are on the crystal's structure and ground state.", "The lowest calculated mixture of competing phases rests on the fitted energy of W, with which that metal's compounds are usually off by 0.1 eV for each of its atoms, and seldom by over 0.3. Alloys and other metal-rich compounds of W are left out in r²SCAN+U, and one of them might lower the mixture.", "The gap depends on the magnetic order: on the k-points of the final runs in r²SCAN+U, an order with opposed spins at +3.1 meV per Cr or W atom has a gap about 0.4 eV wider than the given order's."]}, "run_times": {"this_property": ["r²SCAN+U single point with band energies, 5 runs (17 atoms, 6×6×6 k-mesh, spin-polarised): from 13 s (bands at 30 k-points) to 57 s (bands at 320 k-points) on 16 vCPUs (AMD EPYC), summing to 2.8 min.", "BoltzTraP2, band interpolation and Boltzmann transport (17 atoms, 3 bands, 390 irreducible k-points): 3 s on 4 vCPUs (Intel Xeon).", "Together these used 45 vCPU-minutes."]}}